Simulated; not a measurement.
{"material": "Sr₀.₅Pb₀.₅HfO₃/Y₀.₅Bi₀.₅Sc₀.₂₅In₀.₇₅O₃ on Sr₀.₅Pb₀.₅HfO₃(001)", "family": "junctions of perovskite oxides", "design": {"substrate": "Sr0.5Pb0.5HfO3", "face": "001", "first": "Sr0.5Pb0.5HfO3", "second": "Y0.5Bi0.5Sc0.25In0.75O3"}, "junction": "Sr₀.₅Pb₀.₅HfO₃/Y₀.₅Bi₀.₅Sc₀.₂₅In₀.₇₅O₃ on Sr₀.₅Pb₀.₅HfO₃(001)", "structure": "perovskite", "substrate": "Sr₀.₅Pb₀.₅HfO₃", "face": "(001)", "method": {"program": "dft", "version": "0.2.0 for most permittivities and relaxations of superlattices", "settings": "PAW at 520 eV. Each layer is relaxed in r²SCAN as a strained bulk crystal. Its band edges are those of a dielectric-dependent hybrid, which is PBE0 with its share of exact exchange set once to the inverse of the layer's electronic permittivity in r²SCAN. r²SCAN adds the shifts from a finer k-mesh and from spin–orbit coupling. The potentials at the atoms of an r²SCAN superlattice line up the two layers, whose middles are held while the interfaces relax, and the barriers are the mean of its two interfaces'."}, "check_against_measurements": {"summary": "The barrier for holes was compared with five measured junctions (Schafranek et al., 2011; Treske et al., 2015; Baniecki et al., 2017; Kim et al., 2019; Hoffmann et al., 2026), which are too few for a verdict. Two of the five are photoemission values that their authors think 0.3 and 0.4 eV too small, and two more junctions were left out since laboratories disagree. Its mean error was 0.58 eV in a value, more than the measured values' mean size of 0.34 eV, and 0.43 eV in a change between two junctions, which beats predicting no change (0.73 eV) only through one of the five. Two barriers calculated as 1.1 eV were measured as 0.16 and 0.30 eV, and one calculated as −0.54 eV as 0.15 eV. HSE06, which hadn't been chosen beforehand, did better on the same five, with 0.37 eV in a value and 0.16 eV in a change. The barrier for electrons did worse than predicting no change, with a mean error of 1.2 eV on six junctions, whose values were derived from valence offsets and gaps, or from tunnelling fits that their authors call underestimates (Kim et al., 2017 and 2019; Cho et al., 2021). Alloys and the gaps are unchecked.", "properties": {"barrier for holes": {"bar": "missed, with too few cases, an error in a change of 0.43 eV, against a bar of 0.35 and 0.73 for predicting no change, and an error in a value of 0.58 eV, against a bar of 0.17", "least_change_taken_as_resolved": "0.75 eV"}}, "failed": {"barrier for electrons": "an error in a change of 0.83 eV, against a bar of 0.13 and 0.27 for predicting no change"}}, "warnings": "An alloy is one small ordered cell, the interfaces are undoped, and the atoms don't vibrate. Whether a layer could be grown, or would relax its strain, separate or take another structure, is untested. Each bulk layer keeps a centre of inversion, so a ferroelectric is calculated unpolarised. The superlattice's free planes can polarise. In five junctions with a titanate, barring their moves in the plane changed the r²SCAN line-up by up to 0.05 eV. Relaxed in the DFT code's r²SCAN, eleven alloys' lattice constants lay from 0.1% below to 0.8% above the interpolated ones, so an alloy's strains can be out by that much. Two B cations in equal amounts are in rock-salt order, whose gap may be far from a random alloy's. The layers share an AO plane at one interface and a BO₂ plane at the other, and the barriers are the mean of the two. Those planes leave no charge even where the cations' valences differ, so any electron gas is left out.", "definitions": "The barrier for electrons is the second layer's conduction edge less the first's, and that for holes is the first's valence edge less the second's. Of the four methods, the last is the result, and the only one that the check against measurements speaks of. The substrate only sets the lattice in the plane. Strain is positive under tension, against a lattice that in an alloy is interpolated linearly between calculated ones.", "barriers_from_the_first_layer_into_the_second_eV": {"r²SCAN": {"electrons": -0.206, "holes": -0.009}, "HSE06": {"electrons": -0.2, "holes": 0.073}, "dielectric-dependent hybrid": {"electrons": -0.224, "holes": 0.033}, "that hybrid with spin–orbit coupling": {"electrons": -0.229, "holes": 0.048}}, "calculated_alignment": "between straddling and staggered, as one barrier is under 0.1 eV", "layers": [{"material": "Sr₀.₅Pb₀.₅HfO₃", "is_an_ordered_model_of_an_alloy": true, "strains_along_the_cell_vectors_in_the_plane_percent": [0.0, 0.0], "principal_strains_in_the_plane_percent": [0.0, 0.0], "strain_along_the_growth_percent": -0.05, "mean_bonds_A": {"Hf–O": 2.086}, "mean_B_O_B_angles_degrees": {"in the plane": 158.7, "across the plane": 158.4}, "electronic_permittivity_r2scan": 4.86, "share_of_exact_exchange": 0.206, "orbitals_of_the_edges_r2scan": {"valence": {"O 2p": 0.768, "Pb 6s": 0.224}, "conduction": {"O 2s": 0.108, "O 2p": 0.122, "Hf 5s": 0.006, "Hf 6s": 0.013, "Hf 5d": 0.086, "Sr 5s": 0.081, "Pb 6p": 0.578}}, "gap_eV": {"r²SCAN": 3.861, "HSE06": 4.475, "dielectric-dependent hybrid": 4.852, "that hybrid with spin–orbit coupling": 4.271}, "structure_before_relaxing_A": {"symbols": ["O", "O", "O", "O", "O", "O", "O", "O", "O", "O", "O", "O", "Hf", "Hf", "Hf", "Hf", "Sr", "Pb", "Sr", "Pb"], "cell": [[5.797, 0.0, 0.0], [0.0, 5.797, 0.0], [0.0, 0.0, 8.198]], "positions": [[1.304325, 1.594175, -0.204955], [4.202825, 1.304325, 0.204955], [1.594175, 4.492675, -0.204955], [4.492675, 4.202825, 0.204955], [0.289843, 0.0, 2.0495], [2.608657, 2.8985, 2.0495], [1.304325, 1.594175, 4.303955], [4.202825, 1.304325, 3.894045], [1.594175, 4.492675, 4.303955], [4.492675, 4.202825, 3.894045], [-0.289843, 0.0, 6.1485], [3.188343, 2.8985, 6.1485], [0.0, 0.0, 0.0], [2.8985, 2.8985, 0.0], [0.0, 0.0, 4.099], [2.8985, 2.8985, 4.099], [2.8985, 0.0, 2.0495], [0.0, 2.8985, 2.0495], [2.8985, 0.0, 6.1485], [0.0, 2.8985, 6.1485]]}, "structure_after_relaxing_A": {"symbols": ["O", "O", "O", "O", "O", "O", "O", "O", "O", "O", "O", "O", "Hf", "Hf", "Hf", "Hf", "Sr", "Pb", "Sr", "Pb"], "cell": [[5.797, 0.0, 0.0], [0.0, 5.797, 0.0], [0.0, 0.0, 8.193781]], "positions": [[1.29535, 1.6045, 7.865291], [4.149808, 1.253161, 0.254018], [1.647192, 4.543839, 7.939763], [4.50165, 4.1925, 0.32849], [0.390704, 0.072312, 2.048445], [2.514724, 2.939363, 2.048445], [1.29535, 1.6045, 4.425381], [4.149808, 1.253161, 3.842872], [1.647192, 4.543839, 4.350909], [4.50165, 4.1925, 3.7684], [5.406296, -0.072312, 6.145336], [3.282276, 2.857637, 6.145336], [0.0, -0.0, 0.0], [2.8985, 2.8985, 0.0], [0.0, -0.0, 4.096891], [2.8985, 2.8985, 4.096891], [2.922827, -0.126492, 2.048445], [-0.047372, 2.822474, 2.048445], [2.874173, 0.126492, 6.145336], [0.047372, 2.974526, 6.145336]]}}, {"material": "Y₀.₅Bi₀.₅Sc₀.₂₅In₀.₇₅O₃", "is_an_ordered_model_of_an_alloy": true, "strains_along_the_cell_vectors_in_the_plane_percent": [1.54, 1.54], "principal_strains_in_the_plane_percent": [1.54, 1.54], "strain_along_the_growth_percent": -1.53, "mean_bonds_A": {"In–O": 2.183, "Sc–O": 2.127}, "mean_B_O_B_angles_degrees": {"in the plane": 140.5, "across the plane": 135.0}, "electronic_permittivity_r2scan": 5.04, "share_of_exact_exchange": 0.198, "orbitals_of_the_edges_r2scan": {"valence": {"O 2p": 0.827, "Y 4d": 0.016, "Bi 6s": 0.136, "Bi 6p": 0.01}, "conduction": {"O 2s": 0.135, "O 2p": 0.159, "In 5s": 0.08, "In 5p": 0.054, "Sc 3d": 0.06, "Y 5s": 0.027, "Y 4d": 0.091, "Bi 6s": 0.007, "Bi 6p": 0.38}}, "gap_eV": {"r²SCAN": 3.645, "HSE06": 4.349, "dielectric-dependent hybrid": 4.662, "that hybrid with spin–orbit coupling": 4.09}, "structure_before_relaxing_A": {"symbols": ["O", "O", "O", "O", "O", "O", "O", "O", "O", "O", "O", "O", "In", "In", "In", "Sc", "Y", "Bi", "Y", "Bi"], "cell": [[5.797, 0.0, 0.0], [0.0, 5.797, 0.0], [0.0, 0.0, 8.000236]], "positions": [[1.304325, 1.594175, -0.2], [4.202825, 1.304325, 0.2], [1.594175, 4.492675, -0.2], [4.492675, 4.202825, 0.2], [0.289859, 0.0, 2.000059], [2.608641, 2.8985, 2.000059], [1.304325, 1.594175, 4.200118], [4.202825, 1.304325, 3.800118], [1.594175, 4.492675, 4.200118], [4.492675, 4.202825, 3.800118], [-0.289859, 0.0, 6.000177], [3.188359, 2.8985, 6.000177], [0.0, 0.0, 0.0], [2.8985, 2.8985, 0.0], [0.0, 0.0, 4.000118], [2.8985, 2.8985, 4.000118], [2.8985, 0.0, 2.000059], [0.0, 2.8985, 2.000059], [2.8985, 0.0, 6.000177], [0.0, 2.8985, 6.000177]]}, "structure_after_relaxing_A": {"symbols": ["O", "O", "O", "O", "O", "O", "O", "O", "O", "O", "O", "O", "In", "In", "In", "Sc", "Y", "Bi", "Y", "Bi"], "cell": [[5.797, 0.0, 0.0], [0.0, 5.797, 0.0], [-0.007855, 0.017103, 7.950576]], "positions": [[1.09219, 1.80185, 7.391842], [3.912745, 1.044183, 0.48312], [1.8764, 4.76992, 7.467456], [4.696956, 4.012253, 0.558734], [0.791533, 0.238109, 1.99502], [2.16445, 3.270752, 2.015651], [1.151307, 1.79957, 4.510542], [3.894376, 1.091424, 3.512946], [1.89477, 4.72268, 4.43763], [4.637838, 4.014533, 3.440034], [4.997613, -0.221005, 5.955556], [3.624695, 2.543352, 5.934925], [0.0, 0.0, -0.0], [2.8985, 2.8985, -0.0], [-0.003927, 0.008552, 3.975288], [2.894573, 2.907052, 3.975288], [2.942351, -0.301886, 2.006516], [-0.065063, 2.688921, 2.005936], [2.846794, 0.31899, 5.944061], [0.057208, 3.125182, 5.94464]]}}], "superlattice": {"thicknesses_A": {"Sr₀.₅Pb₀.₅HfO₃": 22.5, "Y₀.₅Bi₀.₅Sc₀.₂₅In₀.₇₅O₃": 25.8}, "atoms_held": [1, 3, 6, 8, 11, 14, 17, 20, 23, 26, 29, 31, 34, 36, 39, 42, 45, 48, 51, 53, 56, 59, 63, 66, 70, 73, 76, 79, 82, 85, 89, 92, 95, 98, 102, 105, 108, 111, 115, 118], "structure_before_relaxing_A": {"symbols": ["O", "O", "O", "O", "O", "O", "O", "O", "O", "O", "O", "O", "O", "O", "O", "O", "O", "O", "O", "O", "O", "O", "O", "O", "O", "O", "O", "O", "O", "O", "O", "O", "O", "Hf", "Hf", "Hf", "Hf", "Hf", "Hf", "Hf", "Hf", "Hf", "Hf", "Hf", "Sr", "Sr", "Sr", "Pb", "Pb", "Pb", "Sr", "Sr", "Pb", "Pb", "Pb", "O", "O", "O", "O", "O", "O", "O", "O", "O", "O", "O", "O", "O", "O", "O", "O", "O", "O", "O", "O", "O", "O", "O", "O", "O", "O", "O", "O", "O", "O", "O", "O", "O", "O", "O", "O", "O", "O", "O", "In", "In", "In", "In", "In", "In", "In", "In", "In", "In", "Sc", "Sc", "Sc", "Y", "Y", "Y", "Bi", "Bi", "Bi", "Y", "Y", "Y", "Y", "Bi", "Bi", "Bi"], "cell": [[5.797, 0.0, 0.0], [0.0, 5.797, 0.0], [-0.025529, 0.055585, 48.37227]], "positions": [[1.269821, 1.660085, 48.04378], [1.29535, 1.6045, 7.865291], [1.29535, 1.6045, 16.059072], [4.149808, 1.253161, 8.447799], [4.149808, 1.253161, 16.64158], [1.621663, 4.599424, 48.118252], [1.647192, 4.543839, 7.939763], [1.647192, 4.543839, 16.133544], [4.50165, 4.1925, 8.522271], [4.50165, 4.1925, 16.716052], [0.390704, 0.072312, 2.048445], [0.390704, 0.072312, 10.242226], [0.390704, 0.072312, 18.436007], [2.514724, 2.939363, 2.048445], [2.514724, 2.939363, 10.242226], [2.514724, 2.939363, 18.436007], [1.29535, 1.6045, 4.425381], [1.29535, 1.6045, 12.619162], [1.29535, 1.6045, 20.812943], [4.149808, 1.253161, 3.842872], [4.149808, 1.253161, 12.036653], [4.149808, 1.253161, 20.230434], [1.647192, 4.543839, 4.350909], [1.647192, 4.543839, 12.54469], [1.647192, 4.543839, 20.738471], [4.50165, 4.1925, 3.7684], [4.50165, 4.1925, 11.962181], [4.50165, 4.1925, 20.155962], [5.406296, 5.724688, 6.145336], [5.406296, 5.724688, 14.339117], [3.282276, 2.857637, 6.145336], [3.282276, 2.857637, 14.339117], [3.282276, 2.857637, 22.532898], [-0.0, -0.0, -0.0], [-0.0, 5.797, 8.193781], [-0.0, 5.797, 16.387562], [2.8985, 2.8985, 8.193781], [2.8985, 2.8985, 16.387562], [-0.0, 5.797, 4.096891], [-0.0, 5.797, 12.290672], [-0.0, 5.797, 20.484453], [2.8985, 2.8985, 4.096891], [2.8985, 2.8985, 12.290672], [2.8985, 2.8985, 20.484453], [2.922827, 5.670508, 2.048445], [2.922827, 5.670508, 10.242226], [2.922827, 5.670508, 18.436007], [5.749628, 2.822474, 2.048445], [5.749628, 2.822474, 10.242226], [5.749628, 2.822474, 18.436007], [2.874173, 0.126492, 6.145336], [2.874173, 0.126492, 14.339117], [0.047372, 2.974526, 6.145336], [0.047372, 2.974526, 14.339117], [0.047372, 2.974526, 22.532898], [1.098081, 1.789022, 23.961808], [1.090226, 1.806125, 31.912384], [1.082371, 1.823228, 39.86296], [3.910781, 1.048458, 25.003662], [3.902926, 1.065562, 32.954238], [3.895071, 1.082664, 40.904814], [3.912745, 1.044183, 0.48312], [1.882291, 4.757092, 24.037422], [1.874436, 4.774195, 31.987998], [1.866581, 4.791298, 39.938574], [4.694992, 4.016529, 25.079276], [4.687137, 4.033632, 33.029852], [4.679282, 4.050734, 40.980428], [4.696956, 4.012253, 0.558734], [0.789569, 0.242384, 26.515562], [0.781714, 0.259487, 34.466138], [0.773859, 0.27659, 42.416714], [2.162486, 3.275028, 26.536193], [2.154631, 3.292131, 34.486769], [2.146776, 3.309234, 42.437345], [1.149343, 1.803846, 29.031084], [1.141488, 1.820948, 36.98166], [1.133633, 1.838051, 44.932236], [3.892412, 1.095699, 28.033488], [3.884557, 1.112802, 35.984064], [3.876702, 1.129905, 43.93464], [1.892806, 4.726956, 28.958172], [1.884951, 4.744058, 36.908748], [1.877096, 4.761162, 44.859324], [4.635874, 4.018809, 27.960576], [4.628019, 4.035912, 35.911152], [4.620164, 4.053014, 43.861728], [5.003504, 5.563167, 22.525522], [4.995649, 5.58027, 30.476098], [4.987794, 5.597373, 38.426674], [4.979939, 5.614476, 46.37725], [3.622731, 2.547628, 30.455467], [3.614876, 2.56473, 38.406043], [3.607021, 2.581834, 46.356619], [-0.001964, 5.801276, 24.520542], [-0.009819, 5.818379, 32.471118], [-0.017674, 5.835482, 40.421694], [2.896536, 2.902775, 24.520542], [2.888681, 2.919878, 32.471118], [2.880826, 2.936981, 40.421694], [2.8985, 2.8985, -0.0], [-0.005891, 5.809827, 28.49583], [-0.013746, 5.82693, 36.446406], [-0.021601, 5.844034, 44.396982], [2.892609, 2.911328, 28.49583], [2.884754, 2.92843, 36.446406], [2.876899, 2.945534, 44.396982], [2.940387, 5.49939, 26.527058], [2.932532, 5.516492, 34.477634], [2.924677, 5.533596, 42.42821], [5.729973, 2.693196, 26.526478], [5.722118, 2.7103, 34.477054], [5.714263, 2.727402, 42.42763], [2.852685, 0.306162, 22.514027], [2.84483, 0.323265, 30.464603], [2.836975, 0.340368, 38.415179], [2.82912, 0.357471, 46.365755], [0.055244, 3.129458, 30.465182], [0.047389, 3.146561, 38.415758], [0.039534, 3.163664, 46.366334]]}, "structure_after_relaxing_A": {"symbols": ["O", "O", "O", "O", "O", "O", "O", "O", "O", "O", "O", "O", "O", "O", "O", "O", "O", "O", "O", "O", "O", "O", "O", "O", "O", "O", "O", "O", "O", "O", "O", "O", "O", "Hf", "Hf", "Hf", "Hf", "Hf", "Hf", "Hf", "Hf", "Hf", "Hf", "Hf", "Sr", "Sr", "Sr", "Pb", "Pb", "Pb", "Sr", "Sr", "Pb", "Pb", "Pb", "O", "O", "O", "O", "O", "O", "O", "O", "O", "O", "O", "O", "O", "O", "O", "O", "O", "O", "O", "O", "O", "O", "O", "O", "O", "O", "O", "O", "O", "O", "O", "O", "O", "O", "O", "O", "O", "O", "O", "In", "In", "In", "In", "In", "In", "In", "In", "In", "In", "Sc", "Sc", "Sc", "Y", "Y", "Y", "Bi", "Bi", "Bi", "Y", "Y", "Y", "Y", "Bi", "Bi", "Bi"], "cell": [[5.797, 0.0, 0.0], [0.0, 5.797, 0.0], [-0.025529, 0.055585, 48.37227]], "positions": [[1.122367, 1.717931, 47.844023], [1.29535, 1.6045, 7.865291], [1.325398, 1.580109, 16.056712], [4.149808, 1.253161, 8.447799], [4.18154, 1.290655, 16.66292], [1.739277, 4.774264, 47.897663], [1.647192, 4.543839, 7.939763], [1.625176, 4.52531, 16.098427], [4.50165, 4.1925, 8.522271], [4.473706, 4.224587, 16.710915], [0.383026, 0.018023, 2.025729], [0.390704, 0.072312, 10.242226], [0.434556, 0.026014, 18.440988], [2.472745, 3.020631, 2.062906], [2.514724, 2.939363, 10.242226], [2.496195, 2.987734, 18.446775], [1.30494, 1.575697, 4.421092], [1.29535, 1.6045, 12.619162], [1.382105, 1.569843, 20.873569], [4.126868, 1.231408, 3.856317], [4.149808, 1.253161, 12.036653], [4.235629, 1.325447, 20.087591], [1.615326, 4.518579, 4.378979], [1.647192, 4.543839, 12.54469], [1.787529, 4.665368, 20.906731], [4.493031, 4.189041, 3.781668], [4.50165, 4.1925, 11.962181], [4.547293, 4.202125, 20.067615], [5.400786, 5.71172, 6.146023], [5.406296, 5.724688, 14.339117], [3.28017, 2.862501, 6.145132], [3.282276, 2.857637, 14.339117], [3.428541, 2.59459, 22.450556], [-0.050507, 0.007797, -0.004487], [0.0, 5.797, 8.193781], [0.009916, 5.798838, 16.394141], [2.8985, 2.8985, 8.193781], [2.88724, 2.908815, 16.389762], [-0.013825, 5.797647, 4.104775], [0.0, 5.797, 12.290672], [-0.00635, 5.821992, 20.487808], [2.894658, 2.88796, 4.096235], [2.8985, 2.8985, 12.290672], [2.938929, 2.953867, 20.480633], [2.888642, 5.634843, 2.085391], [2.922827, 5.670508, 10.242226], [2.938663, 5.699841, 18.430285], [5.792152, 2.846846, 2.09426], [5.749628, 2.822474, 10.242226], [5.701877, 2.830195, 18.394853], [2.867564, 0.122397, 6.145676], [2.874173, 0.126492, 14.339117], [0.047909, 2.993464, 6.146832], [0.047372, 2.974526, 14.339117], [0.071979, 3.029204, 22.515329], [1.225863, 1.654204, 23.951983], [1.090226, 1.806125, 31.912384], [1.089602, 1.820842, 39.854668], [3.926104, 1.029498, 24.92689], [3.902926, 1.065562, 32.954238], [3.906262, 1.091261, 40.914722], [4.000117, 1.013398, 0.239294], [1.900252, 4.749911, 24.060755], [1.874436, 4.774195, 31.987998], [1.863396, 4.784609, 39.925481], [4.688622, 4.015397, 25.066595], [4.687137, 4.033632, 33.029852], [4.671962, 4.064214, 41.001083], [4.803507, 3.96931, 0.260566], [0.784013, 0.231538, 26.517491], [0.781714, 0.259487, 34.466138], [0.800278, 0.276431, 42.405775], [2.162053, 3.27548, 26.538586], [2.154631, 3.292131, 34.486769], [2.151057, 3.314277, 42.438613], [1.149342, 1.80192, 29.024815], [1.141488, 1.820948, 36.98166], [1.185455, 1.805237, 44.960618], [3.902096, 1.101085, 27.988118], [3.884557, 1.112802, 35.984064], [3.909408, 1.124846, 43.948403], [1.894649, 4.721044, 28.966255], [1.884951, 4.744058, 36.908748], [1.905575, 4.764501, 44.867841], [4.650509, 4.003779, 27.961004], [4.628019, 4.035912, 35.911152], [4.649767, 4.048498, 43.881615], [5.062341, 5.739054, 22.43374], [4.992807, 5.580908, 30.470451], [4.987794, 5.597373, 38.426674], [5.047166, 5.62007, 46.378958], [3.623351, 2.54028, 30.449987], [3.614876, 2.56473, 38.406043], [3.591246, 2.611815, 46.337493], [0.010246, 5.778806, 24.499624], [-0.009819, 5.818379, 32.471118], [-0.009451, 5.837345, 40.421048], [2.886464, 2.898947, 24.518962], [2.888681, 2.919878, 32.471118], [2.880705, 2.938882, 40.42335], [2.93136, 2.917468, -0.006794], [-0.005421, 5.804712, 28.489855], [-0.013746, 5.82693, 36.446406], [0.018763, 5.845138, 44.382845], [2.893629, 2.912397, 28.490928], [2.884754, 2.92843, 36.446406], [2.867304, 2.944243, 44.396282], [2.934112, 5.504777, 26.482929], [2.932532, 5.516492, 34.477634], [2.949888, 5.535167, 42.440767], [5.729925, 2.68834, 26.526726], [5.722118, 2.7103, 34.477054], [5.710796, 2.731688, 42.434812], [2.820921, 0.34646, 22.589333], [2.840432, 0.318941, 30.467542], [2.836975, 0.340368, 38.415179], [2.837251, 0.380013, 46.371509], [0.056088, 3.127268, 30.458564], [0.047389, 3.146561, 38.415758], [0.010635, 3.168931, 46.416893]]}}, "run_times": ["r²SCAN relaxation of a strained layer in the DFT code, 4 runs (20 atoms): 53 to 135 s each on 16 vCPUs (AMD EPYC, Intel Xeon).", "r²SCAN bands and permittivity of a strained layer in the DFT code, 2 runs (20 atoms): 179 to 292 s each on 16 vCPUs (Intel Xeon).", "r²SCAN, HSE06, dielectric-dependent hybrid and spin–orbit levels of a strained layer in the DFT code, 2 runs (20 atoms): 188 to 259 s each on 16 vCPUs (AMD EPYC, Intel Xeon).", "r²SCAN relaxation of the superlattice (120 atoms): 305 s on 16 vCPUs (AMD EPYC)."]}